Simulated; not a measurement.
{"formula": "Ca2Mg3Ga4", "space_group": "Cmce", "property": "electric field gradients and quadrupole couplings", "method": {"name": "r²SCAN", "program": "dft", "known_error": "In our tests on 74 crystals, 83 quadrupole couplings of various elements lay typically 10% from the measured ones, and within 25% four times in five, though small ones can be far off."}, "notes": ["The gradients are for atoms at rest. Vzz is the tensor's principal value of largest size. A coupling is the size of eQVzz/h, for the isotope's tabulated quadrupole moment Q (Stone, IAEA, INDC(NDS)-0833, 2021). A site's number counts its element's sites in the structure's order."], "caution": "Some of these results are doubtful; see the notes after them.", "values": {"sites": {"Ca": {"Vzz_1e21_V_per_m2": 1.82, "asymmetry": 0.83, "isotope": "43Ca", "quadrupole_coupling_size_MHz": 1.79, "highest_NQR_line_MHz": 0.355}, "Mg1": {"Vzz_1e21_V_per_m2": -0.93, "asymmetry": 0.66, "isotope": "25Mg", "quadrupole_coupling_size_MHz": 4.49, "highest_NQR_line_MHz": 1.26}, "Mg2": {"Vzz_1e21_V_per_m2": 1.27, "asymmetry": 0.47, "isotope": "25Mg", "quadrupole_coupling_size_MHz": 6.09, "highest_NQR_line_MHz": 1.76}, "Ga1": {"Vzz_1e21_V_per_m2": 4.16, "asymmetry": 0.25, "Vzz_axis": "at 45° to its shortest bond (to Mg)", "isotope": "69Ga", "quadrupole_coupling_size_MHz": 17.2, "highest_NQR_line_MHz": 8.68}, "Ga2": {"Vzz_1e21_V_per_m2": -3.89, "asymmetry": 0.53, "Vzz_axis": "at 46° to its shortest bond (to Mg)", "isotope": "69Ga", "quadrupole_coupling_size_MHz": 16.1, "highest_NQR_line_MHz": 8.41}}}, "structure": {"cell": {"a": 6.088, "b": 17.202, "c": 7.539}, "sites": [["Ca", "8f", 0, 0.0949, 0.3964], ["Mg", "4a", 0, 0, 0], ["Mg", "8e", 0.25, 0.2609, 0.25], ["Ga", "8e", 0.25, 0.4257, 0.25], ["Ga", "8f", 0, 0.1607, 0.0052]], "relaxed_in": "r²SCAN", "starting_structure": "a calculated one from the Alexandria database"}, "ground_state": {"method": "r²SCAN", "program": "dft", "energy_above_hull_meV_per_atom": 83, "magnetic_order": "none"}, "notes_on_the_results": {"notes": ["By Löwdin's projections, Ga1's p orbital along the axis of Vzz holds 0.72 electrons, and the two across it 0.95 each on average; Ga2's p orbital along the axis of Vzz holds 1.17 electrons, and the two across it 0.95 each on average. These counts move charge from anions to cations, so they compare only between sites with like neighbours, and to about 0.03 electron. In our tests such counts followed large changes of a gradient, but not always those of about 10%.", "At Ca, Mg1 and Mg2, a coarser mesh of k-points may change the gradient by up to a quarter, or by 0.04 × 10²¹ V/m² where it is small.", "Where the asymmetry is near 1, Vzz's sign and axis say little."]}, "run_times": {"this_property": ["r²SCAN single point with electric field gradients, 2 runs (18 atoms): 17 s (216 k-points) and 34 s (480 k-points) on 16 vCPUs (Intel Xeon).", "r²SCAN single point (18 atoms, 216 k-points): 42 s on 16 vCPUs (Intel Xeon).", "Together these used 25 vCPU-minutes."]}}